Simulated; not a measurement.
{"formula": "KEuGeS4", "space_group": "P2_1", "property": "the optical frequencies, with the atoms that move in each", "method": {"name": "lattice dynamics at Γ, starting from the crystal as relaxed in optB86b-vdW", "program": "VASP 6.6.1", "run_in": "optB86b-vdW", "as_run": ["VASP calculated the vibrations at Γ from displacements in optB86b-vdW, for the relaxed crystal, in its magnetic order."], "in_general": "The harmonic frequencies at the zone centre of the primitive cell are calculated in the ground state's own method and magnetic order, for a metal or an insulator. They leave out the longitudinal shift, anharmonicity and the rest of the zone, so they can't show that a crystal is stable. Against 15 or more crystals' measurements, r²SCAN's and HSE06's highest frequency was typically 2 or 3% off, more if soft. Our DFT code gives the force constants, or VASP the forces on displaced atoms, from which our own scripts take them. The scripts impose the crystal's symmetry and the acoustic sum rule, and find the modes.", "caveats": ["The ground state's runs didn't search the filling of the open d or f shell, so a state of lower energy, perhaps with a gap, may have been missed."]}, "notes": ["VASP calculated the vibrations at Γ from displacements in optB86b-vdW, for the relaxed crystal, in its magnetic order."], "values": {"lowest_optical_vibration_at_Γ_in_cm⁻¹": 65, "highest_vibration_at_Γ_without_the_longitudinal_shift_in_cm⁻¹": 396}, "structure": {"cell": {"a": 6.648, "b": 6.472, "c": 8.632, "beta": 108}, "sites": [["K", "2a", 0.2322, 0, 0.4365], ["Eu", "2a", 0.2668, 0.9775, 0.9438], ["Ge", "2a", 0.2774, 0.5125, 0.1846], ["S", "2a", 0.0784, 0.5564, 0.9265], ["S", "2a", 0.0828, 0.5161, 0.3488], ["S", "2a", 0.4733, 0.2585, 0.7686], ["S", "2a", 0.4904, 0.2375, 0.2193]], "relaxed_in": "optB86b-vdW", "starting_structure": "a measured one from the Crystallography Open Database"}, "notes_on_the_results": {"notes": ["Optical vibrations at Γ in cm⁻¹, each with the element that has the largest share of its kinetic energy: 65 (48% Eu), 68 (50% Eu), 69 (31% Ge), 69 (32% Eu), 73 (58% Eu), 79 (74% K), 81 (40% Eu), 89 (40% K), 100 (51% K), 105 (29% K), 106 (42% Eu), 116 (63% S), 118 (67% S), 122 (35% S), 124 (37% Eu), 130 (42% K), 132 (61% K), 137 (60% S), 139 (94% S), 162 (88% S), 170 (92% S), 175 (87% S), 181 (90% S), 187 (89% S), 196 (93% S), 207 (91% S), 209 (83% S), 214 (82% S), 220 (86% S), 224 (92% S), 229 (93% S), 350 (69% S), 351 (70% S), 352 (99% S), 354 (98% S), 370 (68% S), 372 (71% S), 392 (67% S), 396 (68% S).", "Each element's frequency in cm⁻¹, if one of its atoms moved in every primitive cell, all in step, with the other atoms held, as a root mean square over sites and directions: K 102, Eu 98, Ge 232 and S 234. The root mean square of all the frequencies at Γ, with the three acoustic ones as zero, is 205 cm⁻¹."]}, "run_times": {"this_calculation": ["VASP, optB86b-vdW forces in one displaced cell for Γ phonons, 42 runs (14 atoms, 240 k-points, spin-polarised): 36 to 97 min each on 16 vCPUs, summing to 40 h."]}}